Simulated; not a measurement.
{"formula": "SrZrSb", "space_group": "P4/nmm", "property": "electric field gradients and quadrupole couplings", "method": {"name": "r²SCAN+rVV10", "program": "dft", "known_error": "In our tests on 74 crystals, none a known magnet or with a U, 83 quadrupole couplings lay typically 10% from the measured ones, but small ones can be far off, and in four salts with nearly degenerate d orbitals Fe's Mössbauer splittings were mostly 1.6 to 3 times too large."}, "notes": ["The gradients are for atoms at rest. Vzz is the tensor's principal value of largest size. A coupling is the size of eQVzz/h, for the isotope's tabulated quadrupole moment Q (Stone, IAEA, INDC(NDS)-0833, 2021).", "Spin–orbit coupling is left out, which can move the gradients at and beside Sb. In our tests it moved some heavy elements' by next to nothing, and Bi's in Bi₂Se₃ by over half.", "The gradients are those of the magnetic state, whose order, uneven filling of the orbitals or slight distortion can give a site a gradient or an asymmetry that the structure's symmetry forbids. Where it makes a site's atoms differ, the largest is given. An NQR line leaves out the hyperfine field of that order, which would split it."], "caution": "Some of these results are doubtful; see the notes after them.", "structure": {"origin_choice": 2, "cell": {"a": 4.474, "c": 8.722}, "sites": [["Sr", "2c", 0.25, 0.25, 0.3446], ["Zr", "2a", 0.75, 0.25, 0], ["Sb", "2c", 0.25, 0.25, 0.7599]], "relaxed_in": "r²SCAN+rVV10", "starting_structure": "a calculated one from the Alexandria database"}, "values": {"sites": {"Sr": {"Vzz_1e21_V_per_m2": -2.7, "asymmetry": 0.0, "isotope": "87Sr", "quadrupole_coupling_size_MHz": 19.9, "highest_NQR_line_MHz": 3.32}, "Zr": {"Vzz_1e21_V_per_m2": 3.12, "asymmetry": 0.03, "isotope": "91Zr", "quadrupole_coupling_size_MHz": 13.3, "highest_NQR_line_MHz": 3.99}, "Sb": {"Vzz_1e21_V_per_m2": 4.13, "asymmetry": 0.0, "Vzz_axis": "along c", "isotope": "121Sb", "quadrupole_coupling_size_MHz": 54.3, "highest_NQR_line_MHz": 16.3}}}, "ground_state": {"method": "r²SCAN+rVV10", "program": "dft", "energy_above_hull_meV_per_atom": 87, "magnetic_order": "antiferromagnetic", "kind_of_order_is_decided_in_this_method": false}, "notes_on_the_results": {"notes": ["By Löwdin's projections, Sb's p orbital along the axis of Vzz holds 1.30 electrons, and the two across it 1.30 each on average. These counts move charge from anions to cations, so they compare only between sites with like neighbours, and to about 0.03 electron. In our tests an imbalance of under 0.2 electron followed the gradient poorly.", "At Sr and Zr, a coarser mesh of k-points may change the gradient by up to a quarter, or by 0.04 × 10²¹ V/m² where it is small.", "The remaining notes are on the crystal's structure and ground state.", "The magnetic order is undecided, since the lowest states are too close to rank with confidence. Only some starts reach its moments, and DFT often gives such a metal moments that the real one lacks, so this one's may not be real."]}, "run_times": {"this_property": ["r²SCAN+rVV10 single point with electric field gradients, 2 runs (12 atoms, spin-polarised): 1.7 min (270 k-points) and 3.5 min (500 k-points) on 16 vCPUs (Intel Xeon).", "r²SCAN+rVV10 single point (12 atoms, 256 k-points, spin-polarised): 2.0 min on 16 vCPUs (AMD EPYC).", "Together these used 1.9 vCPU-hours."]}}